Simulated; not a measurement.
{"formula": "V12PtGe3", "space_group": "Pmmm", "property": "electric field gradients and quadrupole couplings", "method": {"name": "r²SCAN", "program": "dft", "known_error": "These runs use the DFT code's usual PAW data, as the ground state did."}, "notes": ["The gradients are for atoms at rest. Vzz is the tensor's principal value of largest size. A coupling is the size of eQVzz/h, for the isotope's tabulated quadrupole moment Q (Stone, IAEA, INDC(NDS)-0833, 2021). A site's number counts its element's sites in the structure's order.", "Spin–orbit coupling is left out, which can move the gradients at and beside Pt. In our tests it moved some heavy elements' by next to nothing, and Bi's in Bi₂Se₃ by over half.", "We haven't compared a gradient at Pt with measurement, so the known error doesn't cover it.", "The gradients are those of the magnetic state, whose order, uneven filling of the orbitals or slight distortion can give a site a gradient or an asymmetry that the structure's symmetry forbids. Where it makes a site's atoms differ, the largest is given. An NQR line leaves out the hyperfine field of that order, which would split it."], "caution": "The crystal's structure or ground state is in some doubt; see the notes after the results.", "structure": {"cell": {"a": 4.746, "b": 4.744, "c": 9.503}, "sites": [["V", "2m", 0, 0.2503, 0], ["V", "2n", 0, 0.2489, 0.5], ["V", "2s", 0.5, 0, 0.12], ["V", "2s", 0.5, 0, 0.3697], ["V", "4x", 0.2496, 0.5, 0.2524], ["Pt", "1f", 0.5, 0.5, 0], ["Ge", "1h", 0.5, 0.5, 0.5], ["Ge", "2q", 0, 0, 0.2518]], "relaxed_in": "r²SCAN", "starting_structure": "a calculated one from the Alexandria database"}, "values": {"sites": {"V1": {"Vzz_1e21_V_per_m2": 2.72, "asymmetry": 0.37, "isotope": "51V", "quadrupole_coupling_size_MHz": 3.42, "highest_NQR_line_MHz": 0.723}, "V2": {"Vzz_1e21_V_per_m2": 1.22, "asymmetry": 0.69, "isotope": "51V", "quadrupole_coupling_size_MHz": 1.53, "highest_NQR_line_MHz": 0.312}, "V3": {"Vzz_1e21_V_per_m2": -2.73, "asymmetry": 0.01, "isotope": "51V", "quadrupole_coupling_size_MHz": 3.44, "highest_NQR_line_MHz": 0.736}, "V4": {"Vzz_1e21_V_per_m2": 0.77, "asymmetry": 0.35, "isotope": "51V", "quadrupole_coupling_size_MHz": 0.965, "highest_NQR_line_MHz": 0.204}, "V5": {"Vzz_1e21_V_per_m2": -1.28, "asymmetry": 0.03, "isotope": "51V", "quadrupole_coupling_size_MHz": 1.61, "highest_NQR_line_MHz": 0.345}, "Pt": {"Vzz_1e21_V_per_m2": -4.9, "asymmetry": 0.25, "Vzz_axis": "along b"}, "Ge1": {"Vzz_1e21_V_per_m2": 1.27, "asymmetry": 0.37, "isotope": "73Ge", "quadrupole_coupling_size_MHz": 6.03, "highest_NQR_line_MHz": 0.994}, "Ge2": {"Vzz_1e21_V_per_m2": -0.33, "asymmetry": 0.19, "isotope": "73Ge", "quadrupole_coupling_size_MHz": 1.56, "highest_NQR_line_MHz": 0.259}}}, "ground_state": {"method": "r²SCAN", "program": "dft", "energy_above_hull_meV_per_atom": 1, "magnetic_order": "antiferromagnetic", "kind_of_order_is_decided_in_this_method": false}, "notes_on_the_results": {"notes": ["By Löwdin's projections in the DFT code, Pt's d orbitals hold 8.73 electrons, and dxy + dx²−y² − (dxz + dyz)/2 − dz² is 0.00, with z along the axis of Vzz. These counts move charge from anions to cations, so they compare only between sites with like neighbours, and to about 0.03 electron. A positive imbalance makes Vzz more positive, but uneven p orbitals, which aren't counted, often outweigh it.", "The gradient at Pt is what is left of large parts that cancel.", "At V1, V2, V3, V4, V5, Ge1 and Ge2, a coarser mesh of k-points may change the gradient by up to a quarter, or by 0.04 × 10²¹ V/m² where it is small.", "The remaining notes are on the crystal's structure and ground state.", "The magnetic order is undecided, since the lowest states are too close to rank with confidence. DFT often gives a metal weak moments that the real one lacks, so this one's may not be real."]}, "run_times": {"this_property": ["r²SCAN single point with electric field gradients (16 atoms, 900 k-points, spin-polarised): 3.8 min on 16 vCPUs (Intel Xeon).", "r²SCAN single point with electric field gradients on a coarser k-mesh as a check (16 atoms, 448 k-points, spin-polarised): 2.4 min on 16 vCPUs (Intel Xeon).", "r²SCAN single point (16 atoms, 448 k-points, spin-polarised): 4.3 min on 16 vCPUs (AMD EPYC).", "Together these used 2.8 vCPU-hours."]}}